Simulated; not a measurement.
{"formula": "TmP5O14", "space_group": "C2/c", "property": "Bader charges", "method": {"name": "r²SCAN, with Bader's analysis of the density", "program": "our DFT code", "known_error": "In our tests on ten compounds of lanthanides with 4f in the core, our DFT code's charge on the lanthanide was 0.03 to 0.08 e higher than VASP's, and no other element's differed by more."}, "notes": ["Sites are numbered by element in the order of the structure's list, and are given only where an element's atoms differ by 0.05 e or more.", "A Bader charge is not an oxidation state: in a salt it's usually smaller, and in an alloy it also counts how the atoms share the space.", "Our own script averages the atoms' charges, and gives any maximum of the density on a bond between two like atoms of a non-metal or metalloid to those atoms.", "The remaining notes are on the crystal's structure and ground state.", "Tm is calculated as trivalent, with its 4f electrons held in the core, so their moment and levels are left out. Its PAW file is pslibrary's, regenerated with an added f projector that was set by agreement with VASP.", "Tm's empty 4f level may really lie below the conduction band, and narrow the gap.", "The gap in r²SCAN is usually too narrow, unless a real 4f level lies inside it."], "caution": "The crystal's structure or ground state is in some doubt; see the notes after the results.", "values": {"mean_charges_e": {"Tm": 2.41, "P": 3.88, "O": -1.56}, "charges_of_unlike_sites_e": {"O1": -1.54, "O2": -1.54, "O3": -1.55, "O4": -1.6, "O5": -1.52, "O6": -1.59, "O7": -1.52, "O8": -1.53, "O9": -1.53, "O10": -1.52, "O11": -1.59, "O12": -1.6, "O13": -1.6, "O14": -1.59}, "mean_basin_volumes_Å3": {"Tm": 11.8, "P": 2.9, "O": 16.0}}, "structure": {"cell": {"a": 12.845, "b": 12.723, "c": 12.356, "beta": 91.36}, "sites": [["Tm", "4e", 0, 0.0189, 0.25], ["Tm", "4e", 0, 0.4683, 0.25], ["P", "8f", 0.0241, 0.3505, 0.534], ["P", "8f", 0.1448, 0.0341, 0.9992], ["P", "8f", 0.1495, 0.1686, 0.6031], ["P", "8f", 0.1747, 0.2474, 0.2607], ["P", "8f", 0.1829, 0.3645, 0.8905], ["O", "8f", 0.0245, 0.4007, 0.427], ["O", "8f", 0.0598, 0.4049, 0.6344], ["O", "8f", 0.0769, 0.0653, 0.089], ["O", "8f", 0.0862, 0.2411, 0.5227], ["O", "8f", 0.0904, 0.1281, 0.6937], ["O", "8f", 0.0917, 0.3025, 0.9433], ["O", "8f", 0.1098, 0.0391, 0.8855], ["O", "8f", 0.1132, 0.1533, 0.2859], ["O", "8f", 0.1249, 0.3481, 0.2315], ["O", "8f", 0.153, 0.4536, 0.8216], ["O", "8f", 0.193, 0.0826, 0.5253], ["O", "8f", 0.244, 0.2744, 0.8348], ["O", "8f", 0.2462, 0.237, 0.6357], ["O", "8f", 0.2497, 0.3971, 0.9933]], "relaxed_in": "r²SCAN", "starting_structure": "a measured one from the Crystallography Open Database"}, "ground_state": {"method": "r²SCAN", "program": "our DFT code", "energy_above_hull_meV_per_atom": 0, "magnetic_order_without_4f_moments": "none"}, "notes_on_the_results": {"notes": ["The remaining notes are on the crystal's structure and ground state.", "Learned potentials relaxed some other structures of this formula and put them higher, and DFT didn't calculate them, so one may still be lower."]}, "run_times": {"this_property": ["Our DFT code, r²SCAN single point with Bader charges (80 atoms, 36 k-points): 61 s on 16 vCPUs (AMD EPYC)."]}}